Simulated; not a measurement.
{"series": "Permittivity and gap: perovskite SrTiO₃ with n times 1 Ba for Sr, with its cations in a quasi-random order, as a (111) film at +2% biaxial strain", "what_changes": "the share", "about": "These values are gathered from the members' own records, and the series may have further members that aren't given here. A pair of members is compared in the methods that have both. The methods disagree on it if two put it in opposite orders, each by more than any stated margin, and it's otherwise too close to tell if one is within that margin. Signs are counted likewise. A percentage is null where the mean size is within the margin. Agreement between methods doesn't show that they're right.", "quantities": [{"quantity": "1000 over the static permittivity normal to the film", "methods_and_checks": [{"for": ["n = 0"], "about": "DFT in VASP at 0 K, in small ordered cells, from structures that the learned potential PET-MAD proposed. Each functional has its own relaxations. A ferroelectric cell's permittivity is that of one frozen domain. So a dopant or strain that makes it more polar can lower it here, and yet raise it at room temperature, by bringing the Curie point nearer. No such permittivity has a check against measurements. Of the checks against measurements that bear on such cells, r²SCAN+rVV10 passed 2 and missed 3, as the members' records say. Undoped SrTiO₃ is slightly ferroelectric here in r²SCAN+rVV10 and PBEsol, but not in the LDA, so a change that undoes this can raise its permittivity. The real crystal isn't polar even when cold, because of its ions' quantum motion, which is left out here."}, {"for": ["n = 1 in 4 formula units, Sr₃BaTi₄O₁₂", "n = 4 in 8 formula units, Sr₄Ba₄Ti₈O₂₄"], "about": "DFT in VASP at 0 K, in small ordered cells, from structures that the learned potential PET-MAD proposed. Each functional has its own relaxations. A ferroelectric cell's permittivity is that of one frozen domain. So a dopant or strain that makes it more polar can lower it here, and yet raise it at room temperature, by bringing the Curie point nearer. No such permittivity has a check against measurements. Of the checks against measurements that bear on such cells, r²SCAN+rVV10 passed 2 and missed 4, as the members' records say. It missed the check of changes with doping and alloying. A doped cell is one arrangement in one shape of cell, either of which can decide the sign of a change. Undoped SrTiO₃ is slightly ferroelectric here in r²SCAN+rVV10 and PBEsol, but not in the LDA, so a change that undoes this can raise its permittivity. The real crystal isn't polar even when cold, because of its ions' quantum motion, which is left out here."}], "members": [{"member": "n = 0", "note": "By formal charges, its ions' shifts give a polarisation in µC/cm² of 20.3 in r²SCAN+rVV10, 22.6 in PBEsol and 14.4 in the LDA. Its own record lists a doubt.", "r²SCAN+rVV10": 10.2, "PBEsol": 11.1, "LDA": 4.6}, {"member": "n = 1 in 4 formula units, Sr₃BaTi₄O₁₂", "note": "By formal charges, its ions' shifts give a polarisation in µC/cm² of 24 in r²SCAN+rVV10, 25.7 in PBEsol and 20.8 in the LDA. Its own record lists a doubt.", "r²SCAN+rVV10": 14.6, "PBEsol": 14.2, "LDA": 10.4}, {"member": "n = 4 in 8 formula units, Sr₄Ba₄Ti₈O₂₄", "note": "As the cell repeats, its added Ba atoms form an endless network of sites under 4 Å apart. By formal charges, its ions' shifts give a polarisation in µC/cm² of 26 in r²SCAN+rVV10, 26.9 in PBEsol and 22.2 in the LDA. Its own record lists a doubt.", "r²SCAN+rVV10": 18.5, "PBEsol": 17.3, "LDA": 12.7}], "agreement": {"margin": 0.4, "all methods": {"on_each_member's_sign": {"agree": 3, "disagree": 0}, "on_each_pair's_order": {"agree": 3, "disagree": 0}}, "PBEsol against r²SCAN+rVV10": {"on_each_member's_sign": {"agree": 3, "disagree": 0}, "on_each_pair's_order": {"agree": 3, "disagree": 0}, "mean_difference": -0.233, "mean_absolute_difference_as_percent_of_the_mean_size": 5.8, "mean_absolute_difference_in_changes_between_members_as_percent_of_their_mean_size": 25.3}, "LDA against r²SCAN+rVV10": {"on_each_member's_sign": {"agree": 3, "disagree": 0}, "on_each_pair's_order": {"agree": 3, "disagree": 0}, "mean_difference": -5.2, "mean_absolute_difference_as_percent_of_the_mean_size": 36.0, "mean_absolute_difference_in_changes_between_members_as_percent_of_their_mean_size": 19.3}}}, {"quantity": "1000 over the mean static permittivity", "methods_and_checks": [{"for": ["n = 0"], "about": "DFT in VASP at 0 K, in small ordered cells, from structures that the learned potential PET-MAD proposed. Each functional has its own relaxations. A ferroelectric cell's permittivity is that of one frozen domain. So a dopant or strain that makes it more polar can lower it here, and yet raise it at room temperature, by bringing the Curie point nearer. No such permittivity has a check against measurements. Of the checks against measurements that bear on such cells, r²SCAN+rVV10 passed 2 and missed 3, as the members' records say. Undoped SrTiO₃ is slightly ferroelectric here in r²SCAN+rVV10 and PBEsol, but not in the LDA, so a change that undoes this can raise its permittivity. The real crystal isn't polar even when cold, because of its ions' quantum motion, which is left out here."}, {"for": ["n = 1 in 4 formula units, Sr₃BaTi₄O₁₂", "n = 4 in 8 formula units, Sr₄Ba₄Ti₈O₂₄"], "about": "DFT in VASP at 0 K, in small ordered cells, from structures that the learned potential PET-MAD proposed. Each functional has its own relaxations. A ferroelectric cell's permittivity is that of one frozen domain. So a dopant or strain that makes it more polar can lower it here, and yet raise it at room temperature, by bringing the Curie point nearer. No such permittivity has a check against measurements. Of the checks against measurements that bear on such cells, r²SCAN+rVV10 passed 2 and missed 4, as the members' records say. It missed the check of changes with doping and alloying. A doped cell is one arrangement in one shape of cell, either of which can decide the sign of a change. Undoped SrTiO₃ is slightly ferroelectric here in r²SCAN+rVV10 and PBEsol, but not in the LDA, so a change that undoes this can raise its permittivity. The real crystal isn't polar even when cold, because of its ions' quantum motion, which is left out here."}], "members": [{"member": "n = 0", "note": "By formal charges, its ions' shifts give a polarisation in µC/cm² of 20.3 in r²SCAN+rVV10, 22.6 in PBEsol and 14.4 in the LDA. Its own record lists a doubt.", "r²SCAN+rVV10": 7.3, "PBEsol": 7.5, "LDA": 3.0}, {"member": "n = 1 in 4 formula units, Sr₃BaTi₄O₁₂", "note": "By formal charges, its ions' shifts give a polarisation in µC/cm² of 24 in r²SCAN+rVV10, 25.7 in PBEsol and 20.8 in the LDA. Its own record lists a doubt.", "r²SCAN+rVV10": 12.7, "PBEsol": 12.1, "LDA": 7.7}, {"member": "n = 4 in 8 formula units, Sr₄Ba₄Ti₈O₂₄", "note": "As the cell repeats, its added Ba atoms form an endless network of sites under 4 Å apart. By formal charges, its ions' shifts give a polarisation in µC/cm² of 26 in r²SCAN+rVV10, 26.9 in PBEsol and 22.2 in the LDA. Its own record lists a doubt.", "r²SCAN+rVV10": 17.7, "PBEsol": 16.2, "LDA": 11.0}], "agreement": {"margin": 0.4, "all methods": {"on_each_member's_sign": {"agree": 3, "disagree": 0}, "on_each_pair's_order": {"agree": 3, "disagree": 0}}, "PBEsol against r²SCAN+rVV10": {"on_each_member's_sign": {"agree": 3, "disagree": 0}, "on_each_pair's_order": {"agree": 3, "disagree": 0}, "mean_difference": -0.633, "mean_absolute_difference_as_percent_of_the_mean_size": 6.1, "mean_absolute_difference_in_changes_between_members_as_percent_of_their_mean_size": 16.3}, "LDA against r²SCAN+rVV10": {"on_each_member's_sign": {"agree": 3, "disagree": 0}, "on_each_pair's_order": {"agree": 3, "disagree": 0}, "mean_difference": -5.33, "mean_absolute_difference_as_percent_of_the_mean_size": 42.4, "mean_absolute_difference_in_changes_between_members_as_percent_of_their_mean_size": 23.1}}}, {"quantity": "the permittivity between fields of ±1 MV/cm normal to the film", "methods_and_checks": [{"for": ["n = 0"], "about": "DFT in VASP at 0 K, in small ordered cells, from structures that the learned potential PET-MAD proposed. Each functional has its own relaxations. Of the checks against measurements that bear on such cells, r²SCAN+rVV10 passed none and missed 1, as the members' records say."}, {"for": ["n = 1 in 4 formula units, Sr₃BaTi₄O₁₂", "n = 4 in 8 formula units, Sr₄Ba₄Ti₈O₂₄"], "about": "DFT in VASP at 0 K, in small ordered cells, from structures that the learned potential PET-MAD proposed. Each functional has its own relaxations. Of the checks against measurements that bear on such cells, r²SCAN+rVV10 passed none and missed 1, as the members' records say. A doped cell is one arrangement in one shape of cell, either of which can decide the sign of a change."}], "members": [{"member": "n = 0", "note": "The field switches it in every functional. Its own record lists a doubt.", "r²SCAN+rVV10": 187.0, "PBEsol": 298.0, "LDA": 328.0}, {"member": "n = 1 in 4 formula units, Sr₃BaTi₄O₁₂", "note": "The field switches it in the LDA. Its own record lists a doubt.", "r²SCAN+rVV10": 71.3, "PBEsol": 72.7, "LDA": 267.0}, {"member": "n = 4 in 8 formula units, Sr₄Ba₄Ti₈O₂₄", "note": "As the cell repeats, its added Ba atoms form an endless network of sites under 4 Å apart. Its own record lists a doubt.", "r²SCAN+rVV10": 54.4, "PBEsol": 58.0, "LDA": 84.6}], "agreement": {"margin": 5.6, "all methods": {"on_each_member's_sign": {"agree": 3, "disagree": 0}, "on_each_pair's_order": {"agree": 3, "disagree": 0}}, "PBEsol against r²SCAN+rVV10": {"on_each_member's_sign": {"agree": 3, "disagree": 0}, "on_each_pair's_order": {"agree": 3, "disagree": 0}, "mean_difference": 38.7, "mean_absolute_difference_as_percent_of_the_mean_size": 37.1, "mean_absolute_difference_in_changes_between_members_as_percent_of_their_mean_size": 82.7}, "LDA against r²SCAN+rVV10": {"on_each_member's_sign": {"agree": 3, "disagree": 0}, "on_each_pair's_order": {"agree": 3, "disagree": 0}, "mean_difference": 122.0, "mean_absolute_difference_as_percent_of_the_mean_size": 117.3, "mean_absolute_difference_in_changes_between_members_as_percent_of_their_mean_size": 124.8}}}, {"quantity": "the gap, in eV", "methods_and_checks": [{"for": ["n = 0"], "about": "DFT in VASP at 0 K, in small ordered cells, from structures that the learned potential PET-MAD proposed. Each functional has its own relaxations, but for the hybrids and any G₀W₀, which are on the r²SCAN+rVV10 structures. Of the checks against measurements that bear on such cells, HSE06 passed 1 and missed none, as the members' records say."}, {"for": ["n = 1 in 4 formula units, Sr₃BaTi₄O₁₂", "n = 4 in 8 formula units, Sr₄Ba₄Ti₈O₂₄"], "about": "DFT in VASP at 0 K, in small ordered cells, from structures that the learned potential PET-MAD proposed. Each functional has its own relaxations, but for the hybrids and any G₀W₀, which are on the r²SCAN+rVV10 structures. Of the checks against measurements that bear on such cells, HSE06 passed 1 and missed none, as the members' records say. A doped cell is one arrangement in one shape of cell, either of which can decide the sign of a change."}], "members": [{"member": "n = 0", "note": "Its own record lists a doubt.", "r²SCAN+rVV10": 2.5, "PBEsol": 2.17, "LDA": 2.04, "HSE06": 3.62, "dielectric-dependent hybrid": 3.62}, {"member": "n = 1 in 4 formula units, Sr₃BaTi₄O₁₂", "note": "Its own record lists a doubt.", "r²SCAN+rVV10": 2.57, "PBEsol": 2.19, "LDA": 2.0, "HSE06": 3.68, "dielectric-dependent hybrid": 3.71}, {"member": "n = 4 in 8 formula units, Sr₄Ba₄Ti₈O₂₄", "note": "As the cell repeats, its added Ba atoms form an endless network of sites under 4 Å apart. Its own record lists a doubt.", "r²SCAN+rVV10": 2.68, "PBEsol": 2.28, "LDA": 2.07, "HSE06": 3.79, "dielectric-dependent hybrid": 3.84}], "agreement": {"margin": 0.02, "all methods": {"on_each_member's_sign": {"agree": 3, "disagree": 0}, "on_each_pair's_order": {"agree": 2, "disagree": 1}}, "PBEsol against r²SCAN+rVV10": {"on_each_member's_sign": {"agree": 3, "disagree": 0}, "on_each_pair's_order": {"agree": 2, "disagree": 0, "too_close_to_tell": 1}, "mean_difference": -0.37, "mean_absolute_difference_as_percent_of_the_mean_size": 14.3, "mean_absolute_difference_in_changes_between_members_as_percent_of_their_mean_size": 38.9}, "LDA against r²SCAN+rVV10": {"on_each_member's_sign": {"agree": 3, "disagree": 0}, "on_each_pair's_order": {"agree": 2, "disagree": 1}, "mean_difference": -0.547, "mean_absolute_difference_as_percent_of_the_mean_size": 21.2, "mean_absolute_difference_in_changes_between_members_as_percent_of_their_mean_size": 83.3}, "HSE06 against r²SCAN+rVV10": {"on_each_member's_sign": {"agree": 3, "disagree": 0}, "on_each_pair's_order": {"agree": 3, "disagree": 0}, "mean_difference": 1.11, "mean_absolute_difference_as_percent_of_the_mean_size": 43.1, "mean_absolute_difference_in_changes_between_members_as_percent_of_their_mean_size": 5.6}, "dielectric-dependent hybrid against r²SCAN+rVV10": {"on_each_member's_sign": {"agree": 3, "disagree": 0}, "on_each_pair's_order": {"agree": 3, "disagree": 0}, "mean_difference": 1.14, "mean_absolute_difference_as_percent_of_the_mean_size": 44.1, "mean_absolute_difference_in_changes_between_members_as_percent_of_their_mean_size": 22.2}}}]}